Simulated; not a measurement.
{"formula": "CdSnSbP", "space_group": "Cc", "property": "surface energy and band edges", "of": {"face": "(1 1 -1)", "terminations": ["half a plane of Sb, with Cd at 0.91 Å beneath it as cut", "half a plane of Sb, with Sn at 0.72 Å, Sb at 1.42 Å and Sn at 2.24 Å beneath it as cut"]}, "method": {"name": "r²SCAN+rVV10 on a slab, with HSE06 for the band edges that are marked so", "program": "dft", "known_error": "In our tests on ten faces, ionisation energies were on average 0.4 eV off in HSE06 and 0.8 in r²SCAN, and up to 1.1 and 1.7 too low (MgO), and seven faces' affinities 0.3 and 0.4 eV off on average, and up to 0.9 and 1.2; the surface energy is untested."}, "notes": ["The band edges given are the crystal's own.", "The surface stress is rough: in our test on one face of a metal, it went from 0.8 to 1.9 N/m with the mesh and the thickness.", "The cut leaves half of one plane on each side, and a face that ends in a whole plane can have very different values.", "The cut breaks 4.7 Cd–Sb (2.81 to 2.83 Å), 2.3 Sn–P (2.55 Å) and 2.3 Sn–Sb (2.80 to 2.81 Å) bonds per nm², for the two new faces together.", "The slab's two sides differ, so its energy and stress are their means, and any pair of numbers is in the order of the terminations.", "The slab is bare and stoichiometric. A learned potential (PET-OMat) chose its cut and starting positions, from which r²SCAN+rVV10 relaxed it, with its middle held. A reconstruction may have been missed.", "The values leave out spin–orbit coupling."], "caution": "Some of these results are doubtful; see the notes after them.", "structure": {"cell": {"a": 8.801, "b": 8.81, "c": 7.432, "beta": 125.24}, "sites": [["Cd", "4a", 0, 0.1485, 0], ["Sn", "4a", 0.0355, 0.3877, 0.5012], ["Sb", "4a", 0.1457, 0.121, 0.7504], ["P", "4a", 0.1446, 0.3806, 0.251]], "relaxed_in": "r²SCAN+rVV10", "starting_structure": "a calculated one from the Open Quantum Materials Database", "slab": {"atoms": 64, "thickness_A": 22.0, "surface_cell": {"a": 6.23, "b": 13.72, "gamma": 89.4}}}, "values": {"mean_surface_energy_J_per_m2": 0.71, "ionisation_energy_eV": [4.86, 4.51], "electron_affinity_eV": [4.56, 4.22], "ionisation_energy_hse06_eV": [5.06, 4.53], "electron_affinity_hse06_eV": [4.47, 3.94], "work_function_eV": [4.62, 4.27], "mean_tensile_surface_stress_averaged_over_directions_N_per_m": 0.6, "outer_atoms_move_out_from_slab_middle_A": [{"Sb": -1.07}, {"Sb": -0.32}]}, "ground_state": {"method": "r²SCAN+rVV10", "program": "dft", "energy_above_hull_meV_per_atom": 20, "magnetic_order": "none"}, "notes_on_the_results": {"notes": ["Relaxing forms new Sb–Sb bonds of 2.85 Å.", "It moves Sb atoms by up to 1.3 Å, so the values are of a face that has rearranged, and may no longer end as it was cut.", "The slab has next to no gap, because its faces have states of their own or charge passes between them. Moments or a larger reconstruction could open a gap and lower the energy.", "HSE06 was run on a mesh that is coarse for a slab with no gap, so its band edges are less sure.", "Another cut of this face, which the learned potential puts about as low or lower, wasn't calculated to the end or failed a check.", "The remaining notes are on the crystal's structure and ground state.", "In r²SCAN+rVV10, a gap as narrow as this crystal's is often half the real one, or less."]}, "run_times": {"this_property": ["The learned potential PET-OMat, first guess at the structure, which DFT may not use (8 atoms): 8 s on 4 vCPUs (Intel Xeon).", "The learned potential PET-OMat, screening and relaxations of candidate slabs, 4 runs (at most 128 atoms): from 51 s (1 face) to 3.0 min (13 faces) on 16 vCPUs, summing to 6.4 min.", "r²SCAN+rVV10 single point, 36 runs: from 20 s (16 atoms, 90 k-points) to 6.6 min (64 atoms, 36 k-points, cell with vacuum) on 16 vCPUs (AMD EPYC), summing to 68 min.", "r²SCAN+rVV10 single point, 4 runs (8 atoms): from 24 s (150 k-points) to 34 s (140 k-points) on 4 vCPUs (AMD EPYC), summing to 2.0 min.", "r²SCAN+rVV10 relaxation in a fixed cell, 10 runs (cell with vacuum): from 58 s (24 atoms, 12 k-points, 6 steps) to 6.3 min (64 atoms, 18 k-points, 6 steps) on 16 vCPUs (AMD EPYC), summing to 23 min.", "HSE06 single point with band energies, 2 runs (8 atoms, 75 k-points): 61 s (bands at 4 k-points) and 77 s (bands at 5 k-points) on 16 vCPUs (Intel Xeon).", "r²SCAN+rVV10 single point with band energies (8 atoms, 75 k-points, bands at 1 k-point): 13 s on 4 vCPUs (AMD EPYC).", "r²SCAN+rVV10 single point with band energies, 3 runs (64 atoms, bands at 17 k-points, cell with vacuum): from 3.7 min (12 k-points) to 5.7 min (36 k-points) on 16 vCPUs (AMD EPYC), summing to 14 min.", "HSE06 single point (24 atoms, 12 k-points, cell with vacuum): 19 min on 16 vCPUs (AMD EPYC).", "HSE06 single point, 3 runs (48 atoms, cell with vacuum): from 35 min (6 k-points) to 74 min (8 k-points) on 32 vCPUs (AMD EPYC), summing to 2.6 h.", "Together these used 118 vCPU-hours.", "These runs were for 7 cuts of its faces together."]}}